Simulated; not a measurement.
{"formula": "AgIn6Sn", "space_group": "P-1", "property": "relaxed structure and formation energy", "method": {"name": "r²SCAN", "program": "dft", "known_error": "On alloys and other crystals with few anions or none in our tests, it missed measured formation enthalpies by 0.05 eV per atom and volumes by 1.5% on average. Its competing phases and elements may have used any of our builds. Put on one zero, their energies agreed within 0.13 meV per atom in nine of ten, but about one magnetic run in fifty ended in another state."}, "notes": ["The hull is built from a list of measured and predicted phases of these elements, in the same method. Most of those were relaxed by a learned potential and then loosely by DFT, which in a few left the potential's cell as it was.", "In our tests the cohesive energies of 22 transition metals missed by 0.4 eV per atom on average, and a compound carries its elements' errors in proportion.", "The states at the Fermi level are averaged over about 0.1 eV.", "A label such as In1 counts that element's sites, in the structure's order.", "The formation energy is relative to fcc Ag, tetragonal In and grey Sn.", "Our list of phases has no other structure of this formula, so none was compared.", "r²SCAN puts grey tin, the reference for Sn, about 0.1 eV per atom too far below white tin, the metal (against the real difference in Mehl et al., arXiv:2010.07168). So a metal's formation energy can be about 0.1 eV too high for each Sn atom, as our fit to measured intermetallics also finds, with a wide scatter. That changes its energy above the hull only where elemental Sn is a competing phase."], "values": {"formation_energy_eV_per_atom": 0.036, "energy_above_hull_meV_per_atom": 70, "cohesive_energy_eV_per_atom": 2.53, "band_gap_eV": 0.0, "states_at_fermi_level_per_eV_per_atom": 0.41, "unenhanced_sommerfeld_coefficient_mJ_per_K2_per_mol_of_atoms": 0.97, "density_g_per_cm3": 6.95, "volume_Å3_per_atom": 27.33, "magnetic_order": "none", "formation_energy_with_spin_orbit_eV_per_atom": 0.034, "band_gap_with_spin_orbit_eV": 0.0, "states_at_fermi_level_with_spin_orbit_per_eV_per_atom": 0.41, "dimensions_of_bonding": 3, "is_polar": false, "nearest_neighbours_Å": {"Ag–In": 2.85, "In–Sn": 3.0}, "neighbours": {"Ag": "8 In at 2.85 to 2.98 Å", "In1": "1 Ag at 2.98 Å, 2 Sn at 3.07 and 3.14 Å and 3 In (1 at 3.12, 1 at 3.16 and 1 at 3.31 Å)", "In2": "1 Ag at 2.89 Å, 6 In at 3.04 to 3.31 Å and 1 Sn at 3.09 Å", "In3": "2 Ag at 2.85 and 2.87 Å, 1 Sn at 3.00 Å and 4 In at 3.04 to 3.27 Å", "Sn": "8 In at 3.00 to 3.14 Å"}, "lowest_mixture_of_other_formulas": [{"formula": "In", "space_group": "Cmce", "share_of_atoms": 0.5, "formation_energy_eV_per_atom": -0.019, "lies_below_the_elements_reference": true, "structure_is_by_analogy": true}, {"formula": "AgIn2", "space_group": "Fm-3m", "share_of_atoms": 0.375, "formation_energy_eV_per_atom": -0.066, "structure_is_by_analogy": true}, {"formula": "Sn", "share_of_atoms": 0.125}], "energy_above_that_mixture_meV_per_atom": 70}, "structure": {"cell": {"a": 4.684, "b": 7.492, "c": 7.442, "alpha": 63.22, "beta": 73.3, "gamma": 72.32}, "sites": [["Ag", "1a", 0, 0, 0], ["In", "2i", 0.1248, 0.5447, 0.1996], ["In", "2i", 0.2241, 0.7897, 0.727], ["In", "2i", 0.4154, 0.95, 0.2448], ["Sn", "1h", 0.5, 0.5, 0.5]], "relaxed_in": "r²SCAN", "before_relaxation": {"source": "a calculated one from the Alexandria database", "space_group": "P-1", "cell": {"a": 4.662, "b": 7.559, "c": 7.615, "alpha": 64.23, "beta": 72.52, "gamma": 72.83}, "sites": [["Ag", "1a", 0, 0, 0], ["In", "2i", 0.1343, 0.5493, 0.1914], ["In", "2i", 0.235, 0.7911, 0.7225], ["In", "2i", 0.407, 0.9424, 0.2471], ["Sn", "1h", 0.5, 0.5, 0.5]]}}, "notes_on_the_results": {"notes": ["DFT reaches this structure both by itself and after a learned potential has taken the relaxation's first steps. No distortion of lower symmetry was looked for, except any that an order of spins or orbitals brings, so the crystal may be unstable against one.", "The values with spin–orbit coupling rest on a further run, with no atom moved. All the others leave it out. The coupling's change in the states at the Fermi level is only rough, above all near a band's edge, since its tetrahedra aren't corrected for the bands' curvature.", "The AgIn₂ in the mixture lies 19 meV per atom below a measured form, which is in space group I4/mcm (COD 1509415).", "No moments survive from a start with parallel spins."]}, "run_times": {"relaxation_and_ground_state": ["The learned potential PET-MAD, first guess at the structure, which DFT may not use (8 atoms): 12 s on 4 vCPUs (AMD EPYC).", "r²SCAN single point, 3 runs (8 atoms): from 21 s (45 k-points, spin-polarised) to 30 s (160 k-points, light settings) on 4 vCPUs (Intel Xeon), summing to 72 s.", "r²SCAN single point, 2 runs (8 atoms): 7 s (160 k-points, spin-polarised, light settings) and 28 s (480 k-points) on 16 vCPUs.", "r²SCAN relaxation, 4 runs (8 atoms): from 9 s (72 k-points, 6 steps) to 1.7 min (200 k-points, 16 steps) on 16 vCPUs, summing to 3.5 min.", "r²SCAN single point with band energies (8 atoms, 240 k-points, bands at 589 k-points): 18 s on 16 vCPUs (AMD EPYC).", "r²SCAN single point with density of states (8 atoms, 96 k-points, 768-point k-mesh for the density of states): 12 s on 16 vCPUs (AMD EPYC).", "r²SCAN+SOC single point with density of states (8 atoms, 96 k-points, 768-point k-mesh for the density of states): 51 s on 16 vCPUs (AMD EPYC).", "Together these used 93 vCPU-minutes."]}}